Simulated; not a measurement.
{"formula": "Ca2Ni2GeSi", "space_group": "P4mm", "property": "plasma frequency and Fermi velocity", "method": {"name": "r²SCAN", "program": "The DFT code and BoltzTraP2 26.3.1", "known_error": "In our tests on 28 metals, its plasma frequencies missed the measured ones by 13% in the median and were mostly too high, most of all in the magnets Fe and FeSn, at 1.7 and 2.6 times the measured."}, "notes": ["BoltzTraP2 interpolated the bands from 168 irreducible k-points. The sums over the Fermi surface are at 300 K, without spin–orbit coupling. The plasma frequency is Drude's, unscreened. All electrons are taken to have one mean free path λ, which isn't calculated. Correlations that make electrons heavier are left out."], "structure": {"cell": {"a": 4.117, "c": 6.623}, "sites": [["Ca", "1a", 0, 0, 0], ["Ca", "1b", 0.5, 0.5, 0.3546], ["Ni", "2c", 0.5, 0, 0.6832], ["Ge", "1a", 0, 0, 0.4939], ["Si", "1b", 0.5, 0.5, 0.8486]], "relaxed_in": "r²SCAN", "starting_structure": "a calculated one from the Open Quantum Materials Database"}, "values": {"plasma_frequency_eV": 4.2, "rms_fermi_velocity_1e5_m_per_s": 4.31, "resistivity_times_mean_free_path_1e-16_ohm_m2": 12.5, "lowest_plasma_frequency_eV": 2.79, "highest_plasma_frequency_eV": 4.75, "resistivity_times_mean_free_path_along_best_axis_1e-16_ohm_m2": 9.71, "resistivity_times_mean_free_path_along_worst_axis_1e-16_ohm_m2": 29.8}, "ground_state": {"method": "r²SCAN", "program": "dft", "energy_above_hull_meV_per_atom": 68, "magnetic_order": "none"}, "notes_on_the_results": {"notes": ["The plasma frequency is 4.75 eV in the ab plane and 2.79 along c, with a root mean square of 4.20. On their own k-mesh, these sums have 0.68 states per eV and atom at the Fermi level.", "The resistivity times λ is 9.71 × 10⁻¹⁶ Ω m² in the ab plane and 29.8 along c, with a harmonic mean of 12.5."]}, "run_times": {"this_property": ["r²SCAN single point with band energies, 2 runs (6 atoms, 384 k-points): 16 s (bands at 75 k-points) and 16 s (bands at 168 k-points) on 4 vCPUs (AMD EPYC).", "r²SCAN single point with band energies (6 atoms, 384 k-points, bands at 320 k-points): 8 s on 16 vCPUs (AMD EPYC).", "BoltzTraP2, band interpolation and Boltzmann transport, 2 runs (6 atoms, 4 bands): 4 s (75 irreducible k-points) and 5 s (168 irreducible k-points) on 4 vCPUs (AMD EPYC).", "Together these used 4.9 vCPU-minutes."]}}